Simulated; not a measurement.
{"formula": "Cu4Se3", "space_group": "Fd-3m", "property": "orbital make-up of the electronic states", "method": {"name": "r²SCAN, with Löwdin's projections of the states", "program": "our DFT code", "known_error": "In our tests on 61 crystals, our DFT code and VASP agreed within 0.05 eV on a centre and 1 point on a share nine times in ten, but another choice of orbitals often changes a share by 10 to 60% of itself, and typically moves a centre by 0.1 eV, or by 0.3 for an early metal's d and 0.7 for a metal's p."}, "notes": ["Our DFT code projects the states on free atoms' orbitals, made orthogonal by Löwdin's method, and our own script averages over energy, so counts and shares are approximate.", "A shell's centre is the mean energy of the middle 80% of its filled states, over all its element's atoms, and its marks are the means around their 10% and 90% points. Its count includes its share of the bonds, so a formally empty shell has one too.", "Energies are from the Fermi level, and states are counted down to −12 eV, or −17 for Se 4p. A shell may have gaps between its marks, so its centre is a mean and needn't be a level. Weight in a distant band can pull a mark far out, and the centre too.", "Densities of states are of both spins, and are converged to about 5%, except beside narrow peaks and in dips. Those at the Fermi level are averaged over about 0.1 eV, so beside a steep edge they take in its tail.", "The rest of the states lies in shells that aren't named, such as most elements' outer s, or in no orbital, as between the atoms. Most metals' empty p shells aren't projected on, so their neighbours' counts and shares take in part of that weight.", "These states are calculated without spin–orbit coupling, which would split Se 4p."], "structure": {"origin_choice": 2, "cell": {"a": 10.167}, "sites": [["Cu", "32e", 0.2584, 0.2584, 0.2584], ["Se", "8a", 0.125, 0.125, 0.125], ["Se", "16d", 0.5, 0.5, 0.5]], "relaxed_in": "r²SCAN", "starting_structure": "a calculated one from the Alexandria database"}, "values": {"filled_shells": {"Cu 3d": {"electrons_per_atom": 9.7, "centre_eV": -2.25, "lower_mark_eV": -3.9, "upper_mark_eV": -1.1}, "Se 4p": {"electrons_per_atom": 4.9, "centre_eV": -3.66, "lower_mark_eV": -5.8, "upper_mark_eV": -0.6}}, "states_at_the_fermi_level_per_eV_per_atom": 0.21, "mean_states_per_eV_per_atom_in_ranges_from_the_fermi_level": {"−1.5 to 0 eV": 0.98, "−0.3 to 0 eV": 0.26, "0 to 0.3 eV": 0.4, "0 to 1.5 eV": 0.19}, "shares_at_the_fermi_level_percent": {"Se 4p": 50, "Cu 3d": 44, "the rest": 6}, "states_at_the_fermi_level_per_eV_per_atom_of_its_element": {"Cu 3d": 0.16, "Se 4p": 0.24}}, "ground_state": {"method": "r²SCAN", "program": "our DFT code", "energy_above_hull_meV_per_atom": 84, "magnetic_order": "none"}, "notes_on_the_results": {"notes": ["Within 1.5 eV of the Fermi level the density of states, per eV and atom and averaged over about 0.1 eV, is highest (1.33) at the lower end of that range. Within 1.5 eV of the Fermi level it is lowest (0.000) at the upper end of that range."]}, "run_times": {"this_property": ["Our DFT code, r²SCAN single point with density of states (14 atoms, 6×6×6 k-mesh, 11×11×11 k-mesh for the density of states): 21 s on 16 vCPUs (Intel Xeon)."]}}